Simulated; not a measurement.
{"formula": "C10H20Cl3NbO2", "space_group": "P-1", "property": "band gap", "method": {"name": "HSE06, without phonons or spin–orbit coupling, but for the values that name the coupling", "program": "dft", "known_error": ""}, "notes": ["Coordinates of k are in the reciprocal axes of the conventional cell."], "structure": {"cell": {"a": 6.917, "b": 7.214, "c": 15.047, "alpha": 80.56, "beta": 76.85, "gamma": 72.51}, "sites": [["Nb", "2i", 0.0037, 0.231, 0.2161], ["H", "2i", 0.0062, 0.5737, 0.5771], ["H", "2i", 0.0572, 0.0388, 0.9285], ["H", "2i", 0.0894, 0.7505, 0.3419], ["H", "2i", 0.1716, 0.1174, 0.5174], ["H", "2i", 0.1484, 0.3782, 0.9367], ["H", "2i", 0.2328, 0.4249, 0.3539], ["H", "2i", 0.1828, 0.8121, 0.4871], ["H", "2i", 0.2519, 0.0536, 0.6565], ["H", "2i", 0.2602, 0.3224, 0.5201], ["H", "2i", 0.2782, 0.2163, 0.7283], ["H", "2i", 0.3058, 0.0723, 0.8788], ["H", "2i", 0.3059, 0.4374, 0.9998], ["H", "2i", 0.3291, 0.7589, 0.9833], ["H", "2i", 0.3301, 0.7586, 0.281], ["H", "2i", 0.4107, 0.138, 0.4498], ["H", "2i", 0.3561, 0.6007, 0.4401], ["H", "2i", 0.4007, 0.3994, 0.8807], ["H", "2i", 0.4518, 0.9739, 0.7218], ["H", "2i", 0.4549, 0.7185, 0.8677], ["H", "2i", 0.428, 0.8195, 0.4238], ["C", "2i", 0.112, 0.2069, 0.3353], ["C", "2i", 0.1449, 0.3285, 0.397], ["C", "2i", 0.1346, 0.0305, 0.3148], ["C", "2i", 0.2031, 0.9814, 0.883], ["C", "2i", 0.2527, 0.2199, 0.4758], ["C", "2i", 0.2129, 0.8182, 0.3394], ["C", "2i", 0.2644, 0.4541, 0.9327], ["C", "2i", 0.2941, 0.0643, 0.7203], ["C", "2i", 0.306, 0.7729, 0.9127], ["C", "2i", 0.2992, 0.7593, 0.4278], ["O", "2i", 0.1531, -0.0082, 0.7936], ["O", "2i", 0.1714, 0.6578, 0.9082], ["Cl", "2i", 0.1319, 0.5146, 0.1745], ["Cl", "2i", 0.2753, 0.0518, 0.1034], ["Cl", "2i", 0.3325, 0.6057, 0.7029]], "relaxed_in": "r²SCAN+rVV10", "starting_structure": "a measured one from the Crystallography Open Database"}, "values": {"band_gap_eV": 3.38, "gap_type": "direct", "valence_top_at": "zone-boundary point k = (0, 0, 0.5)", "conduction_bottom_at": "zone-boundary point k = (0, 0, 0.5)", "least_direct_gap_eV": 3.38, "band_gap_with_spin_orbit_eV": 3.38}, "ground_state": {"method": "r²SCAN+rVV10", "program": "dft", "energy_above_hull_meV_per_atom": 153, "band_gap_eV": 2.37, "magnetic_order": "none"}, "notes_on_the_results": {"notes": ["Spin–orbit coupling doesn't change the gap in r²SCAN on this structure, and so is taken not to change HSE06's."]}, "run_times": {"this_property": ["HSE06 single point with band energies (72 atoms, 18 k-points, bands at 6 k-points): 29 s on 32 vCPUs (AMD EPYC).", "r²SCAN single point, 2 runs (72 atoms): 10 s (18 k-points) and 31 s (60 k-points) on 16 vCPUs (Intel Xeon).", "r²SCAN single point with band energies, 2 runs (72 atoms, 18 k-points): 17 s (bands at 15 k-points) and 36 s (bands at 70 k-points) on 16 vCPUs (Intel Xeon).", "r²SCAN+SOC single point with band energies (72 atoms, 18 k-points, with a search for the band edges over many further k-points): 74 s on 16 vCPUs (Intel Xeon).", "Together these used 60 vCPU-minutes.", "Of these, the runs added for a study of the band edges with spin–orbit coupling (methods run: r²SCAN, r²SCAN+SOC) used 45 vCPU-minutes.", "A calculation may also rest on runs that weren't added for it."]}}